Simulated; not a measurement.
{"formula": "YbCuSb", "space_group": "P6_3/mmc", "property": "Bader charges", "method": {"name": "r²SCAN, with Bader's analysis of the density", "program": "our DFT code", "known_error": "In our tests on over 100 crystals, our DFT code's and VASP's mean charges of an element differed by 0.01 e in the median, and by about 0.3 e at most, in perchlorates, where our DFT code's match a calculation with all the electrons."}, "notes": ["A Bader charge is not an oxidation state: in a salt it's usually smaller, and in an alloy it also counts how the atoms share the space.", "Our own script averages the atoms' charges, and gives any maximum of the density on a bond between two like atoms of a non-metal or metalloid to those atoms.", "Electrons between the atoms, as in an electride, count as an atom's unless the density has a maximum there.", "The values leave out spin–orbit coupling.", "The remaining notes are on the crystal's structure and ground state.", "r²SCAN binds trivalent Yb too weakly, by about 0.6 eV for each Yb atom beyond its usual error, and divalent YbCl₂ by 0.4, in our tests against measurement."], "caution": "The crystal's structure or ground state is in some doubt; see the notes after the results.", "structure": {"cell": {"a": 4.425, "c": 7.894}, "sites": [["Yb", "2a", 0, 0, 0], ["Cu", "2c", "1/3", "2/3", 0.25], ["Sb", "2d", "1/3", "2/3", 0.75]], "relaxed_in": "r²SCAN", "starting_structure": "a calculated one from the Materials Project"}, "values": {"mean_charges_e": {"Yb": 1.41, "Cu": -0.3, "Sb": -1.11}, "mean_basin_volumes_Å3": {"Yb": 17.1, "Cu": 17.7, "Sb": 32.1}}, "ground_state": {"method": "r²SCAN", "program": "our DFT code", "energy_above_hull_meV_per_atom": 0, "magnetic_order": "none"}, "notes_on_the_results": {"notes": ["The remaining notes are on the crystal's structure and ground state.", "The crystal's relaxation began in space group P6_3mc with 6 atoms in the primitive cell, and ended within 0.03 Å of the higher symmetry of space group P6_3/mmc.", "r²SCAN puts ytterbium's filled 4f states too high, which often closes a gap. In that functional the crystal's electrons nearly fill whole bands, so the real one may well be a semiconductor.", "Spin–orbit coupling takes the ground state's density of states at the Fermi level from 0.25 to 1.56 per eV per atom. So large a change may come from a sharp peak, and is then unreliable."]}, "run_times": {"this_property": ["Our DFT code, r²SCAN single point with Bader charges (6 atoms, 847 k-points): 32 s on 4 vCPUs (AMD EPYC)."]}}